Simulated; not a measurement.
{"formula": "Sr8Ca2La", "space_group": "C2/m", "property": "electric field gradients and quadrupole couplings", "method": {"name": "r²SCAN", "program": "dft", "known_error": "In our tests on 74 crystals, none a known magnet or with a U, 83 quadrupole couplings lay typically 10% from the measured ones, but small ones can be far off, and in four salts with nearly degenerate d orbitals Fe's Mössbauer splittings were mostly 1.6 to 3 times too large."}, "notes": ["The gradients are for atoms at rest. Vzz is the tensor's principal value of largest size. A coupling is the size of eQVzz/h, for the isotope's tabulated quadrupole moment Q (Stone, IAEA, INDC(NDS)-0833, 2021). A site's number counts its element's sites in the structure's order.", "The gradients are those of the magnetic state, whose order, uneven filling of the orbitals or slight distortion can give a site a gradient or an asymmetry that the structure's symmetry forbids. Where it makes a site's atoms differ, the largest is given. An NQR line leaves out the hyperfine field of that order, which would split it.", "The remaining notes are on the crystal's structure and ground state.", "r²SCAN can give a metal moments that are too large, or that the real one lacks, and can choose the wrong order."], "caution": "Some of these results are doubtful; see the notes after them.", "values": {"sites": {"Sr1": {"Vzz_1e21_V_per_m2": -1.6, "asymmetry": 0.7, "isotope": "87Sr", "quadrupole_coupling_size_MHz": 11.8, "highest_NQR_line_MHz": 1.89}, "Sr2": {"Vzz_1e21_V_per_m2": -1.45, "asymmetry": 0.68, "isotope": "87Sr", "quadrupole_coupling_size_MHz": 10.7, "highest_NQR_line_MHz": 1.71}, "Sr3": {"Vzz_1e21_V_per_m2": 2.56, "asymmetry": 0.61, "isotope": "87Sr", "quadrupole_coupling_size_MHz": 18.9, "highest_NQR_line_MHz": 3.05}, "Sr4": {"Vzz_1e21_V_per_m2": 1.87, "asymmetry": 0.71, "isotope": "87Sr", "quadrupole_coupling_size_MHz": 13.8, "highest_NQR_line_MHz": 2.2}, "Ca": {"Vzz_1e21_V_per_m2": 0.26, "asymmetry": 0.69, "isotope": "43Ca", "quadrupole_coupling_size_MHz": 0.261, "highest_NQR_line_MHz": 0.053}, "La": {"Vzz_1e21_V_per_m2": -1.74, "asymmetry": 0.59, "isotope": "139La", "quadrupole_coupling_size_MHz": 8.69, "highest_NQR_line_MHz": 1.79}}}, "structure": {"cell": {"a": 21.525, "b": 5.885, "c": 9.449, "beta": 105.33}, "sites": [["Sr", "4i", 0.0932, 0, 0.4488], ["Sr", "4i", 0.1793, 0, 0.9095], ["Sr", "4i", 0.3642, 0, 0.8161], ["Sr", "4i", 0.4547, 0, 0.2639], ["Ca", "4i", 0.2719, 0, 0.3677], ["La", "2a", 0, 0, 0]], "relaxed_in": "r²SCAN", "starting_structure": "a calculated one from the Alexandria database"}, "ground_state": {"method": "r²SCAN", "program": "dft", "energy_above_hull_meV_per_atom": 55, "magnetic_order": "antiferromagnetic"}, "notes_on_the_results": {"notes": ["At Sr1, Sr2, Sr3, Sr4 and Ca, a coarser mesh of k-points may change the gradient by up to a quarter, or by 0.04 × 10²¹ V/m² where it is small.", "The remaining notes are on the crystal's structure and ground state.", "In its magnetic order, a distortion strains the crystal by up to 0.4% and shifts atoms by up to 0.01 Å, which is averaged out in the structure that is given."]}, "run_times": {"this_property": ["r²SCAN single point with electric field gradients, with its SCF unconverged, 2 runs (22 atoms, 180 k-points, spin-polarised): 38 to 42 min each on 16 vCPUs (AMD EPYC).", "r²SCAN single point with electric field gradients, 2 runs (22 atoms, spin-polarised): 33 min (100 k-points) and 96 min (180 k-points) on 32 vCPUs (Intel Xeon).", "Together these used 90 vCPU-hours."]}}